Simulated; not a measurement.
{"formula": "NbNiRhPt", "space_group": "I-4m2", "property": "electric field gradients and quadrupole couplings", "method": {"name": "r²SCAN", "program": "our DFT code", "known_error": "These runs use's own PAW data, which differ from the ground state's."}, "notes": ["The gradients are for atoms at rest. Vzz is the tensor's principal value of largest size. A coupling is the size of eQVzz/h, for the isotope's tabulated quadrupole moment Q (Stone, IAEA, INDC(NDS)-0833, 2021).", "Spin–orbit coupling is left out, which can move the gradients at and beside Pt. In our tests it moved some heavy elements' by next to nothing, and Bi's in Bi₂Se₃ by over half.", "We haven't compared a gradient at Pt with measurement, so the known error doesn't cover it."], "caution": "Some of these results are doubtful; see the notes after them.", "values": {"sites": {"Nb": {"Vzz_1e21_V_per_m2": -4.03, "asymmetry": 0.0, "isotope": "93Nb", "quadrupole_coupling_size_MHz": 31.2, "highest_NQR_line_MHz": 5.2}, "Ni": {"Vzz_1e21_V_per_m2": -4.91, "asymmetry": 0.0, "isotope": "61Ni", "quadrupole_coupling_size_MHz": 19.2, "highest_NQR_line_MHz": 9.61}, "Rh": {"Vzz_1e21_V_per_m2": 3.07, "asymmetry": 0.0}, "Pt": {"Vzz_1e21_V_per_m2": 7.59, "asymmetry": 0.0, "Vzz_axis": "along c"}}}, "structure": {"cell": {"a": 3.861, "c": 7.618}, "sites": [["Nb", "2a", 0, 0, 0], ["Ni", "2b", 0, 0, 0.5], ["Rh", "2c", 0, 0.5, 0.25], ["Pt", "2d", 0, 0.5, 0.75]], "relaxed_in": "r²SCAN", "starting_structure": "a calculated one from the Alexandria database"}, "ground_state": {"method": "r²SCAN", "program": "our DFT code", "energy_above_hull_meV_per_atom": 27, "magnetic_order": "none"}, "notes_on_the_results": {"notes": ["By Löwdin's projections in our DFT code, Pt's d orbitals hold 8.86 electrons, and dxy + dx²−y² − (dxz + dyz)/2 − dz² is −0.01, with z along the axis of Vzz. These counts move charge from anions to cations, so they compare only between sites with like neighbours, and to about 0.03 electron. A positive imbalance makes Vzz more positive, but uneven p orbitals, which aren't counted, often outweigh it.", "The gradient at Pt is what is left of large parts that cancel.", "The gradient at Ni is less sure than the known error says. In our repeats of gradients over 0.3 × 10²¹ V/m² that passed our other checks, our DFT code's and VASP's sizes differed by over a quarter at 17 of 48 sites of Ni, against 4% of the sites of most other elements.", "At Nb, Ni and Rh, a coarser mesh of k-points may change the gradient by up to a quarter, or by 0.04 × 10²¹ V/m² where it is small."]}, "run_times": {"this_property": ["Our DFT code, r²SCAN single point with electric field gradients (4 atoms, 18,000 k-points): 91 s on 4 vCPUs (Intel Xeon).", "Our DFT code, r²SCAN single point with electric field gradients on a coarser k-mesh as a check (4 atoms, 6,615 k-points): 60 s on 4 vCPUs (Intel Xeon).", "Our DFT code, r²SCAN single point (4 atoms, 3,456 k-points): 35 s on 4 vCPUs (AMD EPYC).", "Together these used 12 vCPU-minutes."]}}